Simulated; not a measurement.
{"formula": "Ti4FePt5", "space_group": "P4/mmm", "property": "Bader charges", "method": {"name": "r²SCAN, with Bader's analysis of the density", "program": "our DFT code", "known_error": "In our tests on over 100 crystals, our DFT code's and VASP's mean charges of an element differed by 0.01 e in the median, and by about 0.3 e at most, in perchlorates, where our DFT code's match a calculation with all the electrons."}, "notes": ["Sites are numbered by element in the order of the structure's list, and are given only where an element's atoms differ by 0.05 e or more.", "A Bader charge is not an oxidation state: in a salt it's usually smaller, and in an alloy it also counts how the atoms share the space.", "Our own script averages the atoms' charges, and gives any maximum of the density on a bond between two like atoms of a non-metal or metalloid to those atoms.", "Electrons between the atoms, as in an electride, count as an atom's unless the density has a maximum there.", "The values leave out spin–orbit coupling.", "The remaining notes are on the crystal's structure and ground state.", "r²SCAN puts the magnetic metals Cr, Fe and Co too low in energy beside many of their compounds, so one that has been made can seem unstable, most of all where that element is among its competing phases.", "r²SCAN can give a metal moments that are too large, or that the real one lacks, and can choose the wrong order."], "structure": {"cell": {"a": 3.342, "c": 13.79}, "sites": [["Ti", "2g", 0, 0, 0.1877], ["Ti", "2g", 0, 0, 0.3976], ["Fe", "1a", 0, 0, 0], ["Pt", "1d", 0.5, 0.5, 0.5], ["Pt", "2h", 0.5, 0.5, 0.0972], ["Pt", "2h", 0.5, 0.5, 0.2988]], "relaxed_in": "r²SCAN", "starting_structure": "a calculated one from the Alexandria database"}, "values": {"mean_charges_e": {"Ti": 1.52, "Fe": 0.57, "Pt": -1.33}, "charges_of_unlike_sites_e": {"Pt1": -1.45, "Pt2": -1.17, "Pt3": -1.43}, "mean_basin_volumes_Å3": {"Ti": 9.5, "Fe": 10.9, "Pt": 21.0}}, "ground_state": {"method": "r²SCAN", "program": "our DFT code", "energy_above_hull_meV_per_atom": 96, "magnetic_order": "ferrimagnetic"}, "run_times": {"this_property": ["Our DFT code, r²SCAN single point with Bader charges (10 atoms, 576 k-points, spin-polarised): 3.1 min on 4 vCPUs (Intel Xeon)."]}}